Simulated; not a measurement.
{"formula": "SrCu2Se2", "space_group": "I4/mmm", "property": "refractive index and optical absorption", "method": {"name": "r²SCAN by independent particles, moved to HSE06's gap, without excitons, local fields, phonons or spin–orbit coupling", "program": "dft", "known_error": "In our tests on 54 crystals with direct gaps over 1.2 eV, it missed the refractive index measured below the gap by 3% on average, while Abbe numbers were about a quarter too high, and absorption near the edge was often only half the measured."}, "notes": ["The onsets share the error of HSE06's gap. In our tests on 80 compounds of Cu or Ag, HSE06 missed the measured gap by 0.35 eV on average, and was usually too narrow.", "The remaining notes are on the crystal's structure and ground state.", "r²SCAN puts Cu's and Ag's filled d levels too high, so such a compound's gap is typically 0.6 to 1.1 eV too narrow, and can close."], "caution": "The crystal's structure or ground state is in some doubt; see the notes after the results.", "values": {"refractive_index_at_long_wavelengths": 2.87, "electronic_permittivity": 8.23, "refractive_index_at_589_nm": 3.33, "refractive_index_at_589_nm_by_polarisation": {"across c": 3.13, "along c": 3.7}, "birefringence_at_long_wavelengths": 0.189, "birefringence_at_589_nm": 0.566, "abbe_number": null, "onset_of_direct_absorption_at_1_per_μm_eV": 1.87, "onset_above_band_gap_eV": 0.04, "onset_of_direct_absorption_at_10_per_μm_eV": 2.32, "direct_absorption_at_589_nm_per_μm": 9.1, "efficiency_of_an_ideal_solar_cell_0.5_μm_thick_by_direct_absorption_percent": 25.4}, "structure": {"cell": {"a": 3.912, "c": 13.149}, "sites": [["Sr", "2a", 0, 0, 0], ["Cu", "4d", 0, 0.5, 0.25], ["Se", "4e", 0, 0, 0.3688]], "relaxed_in": "r²SCAN", "starting_structure": "a calculated one from the Open Quantum Materials Database"}, "ground_state": {"method": "r²SCAN", "program": "dft", "energy_above_hull_meV_per_atom": 87, "magnetic_order": "none"}, "notes_on_the_results": {"notes": ["Every transition is moved up by 0.53 eV, which makes the least direct gap 1.83 eV, as in HSE06. That is also its band gap.", "The transition across r²SCAN's least direct gap, at Γ, is allowed: its Kane energy 2|p|²/m is 3.17 eV, as a mean over polarisations (4.8 across c and 0.00 along c). That is summed over the 2 transitions within about 0.03 eV of the lowest. Another strong transition lies only 0.07 eV higher, and isn't counted.", "The polarisations' onsets lie close together: their spread, from where one reaches 1 per μm to where all do, is 0.05 eV.", "Up to 9 eV, the mean ε₂, smoothed by 0.1 eV, has peaks of 7.9 at 3.5 eV, 9.1 at 4.8 eV, 7.9 at 6.3 eV and 9.2 at 7.3 eV.", "Light of 589 nm lies above the direct gap, so the index there is the real part of a complex one, which we haven't tested and which can change fast with the wavelength. The mean index doesn't rise from 656 nm to 486, where it is 3.52 and 3.34, so it has no Abbe number.", "Sunlight (AM1.5G) offers 19.0 mA/cm² above the band gap of 1.83 eV, of which a film 500 nm thick on a mirror, with no reflection at its front, absorbs 18.1. With only the radiative loss of a perfect absorber with that gap, a film's efficiency would be 25.4%.", "The remaining notes are on the crystal's structure and ground state.", "Another structure of this formula, one built by analogy in space group Pnma, lies 51 meV per atom below the crystal."]}, "run_times": {"this_property": ["HSE06 single point with band energies (5 atoms, 147 k-points, bands at 6 k-points): 10 s on 16 vCPUs (AMD EPYC).", "r²SCAN single point with independent-particle optics (5 atoms, 147 k-points, 66 bands, k·p interpolation between the k-points): 16 s on 4 vCPUs (AMD EPYC).", "r²SCAN single point with independent-particle optics (5 atoms, 147 k-points, 1 k-point for the optics, 13 empty bands): 9 s on 4 vCPUs (Intel Xeon).", "Together these used 4.3 vCPU-minutes."]}}